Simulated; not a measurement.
{"property": "migration barrier, by several methods", "host": "SiO2", "host_structure": "α-quartz", "defect": "interstitial Ge", "charge": 2, "unpaired_electrons": 0, "definition": "The highest point of the lowest path that was found on which the guest can travel without end in at least one direction, counted from the defect's lowest form (a form is a relaxed local minimum), at a fixed charge and spin. As for diffusion in equilibrium, the path needn't pass through that form, though a guest that starts there has to get out of it first. The guest may take a host atom's site while that atom stays beside it (within 3.3 Å for the lowest form, unless the path has a lower one, and about 4.7 Å on the way, or 0.3 Å more in the larger cell). It leaves out the energy to form the defect, and any trapping at others. That path is r²SCAN's, for travel along [0 0 1]. A rough first look in r²SCAN tried the charges +4, +2 and 0. This one was taken as the lowest of those over part of the gap. It needn't be the stable one at a given Fermi level.", "in_every_method": "The structures are r²SCAN's, in fixed supercells on the host's r²SCAN lattice, and the other methods' values are at those. A method shares the doubts of those that it builds on. There is no zero-point, thermal or spin–orbit term, and the two functionals have no added dispersion term. The values are for supercells with no spin polarisation, and a state with opposite moments on two parts of the defect can be lower. A charged cell has a uniform background, and no correction, which would nearly cancel in a barrier.", "check_against_measurements": "The only measured barriers of interstitials in oxides were of H, Li and He in TiO₂, SnO₂ and In₂O₃. The methods agreed far better with each other than with those. The search can miss a lower form or path, which no later method would mend, and a measured barrier can include trapping or be along a harder direction.", "methods": [{"method": "r²SCAN", "program": "dft", "how": "Plane-wave PAW DFT, on the host's r²SCAN lattice, with the supercell fixed and all atoms free. Forms were relaxed from many starts and joined by climbing-image elastic bands, in r²SCAN at 420 eV, in 72 sites with one mean-value k-point. The search then went on from its low forms and hops in 243 sites with the Γ point. In all it took 82 relaxations and 40 bands in r²SCAN. r²SCAN's barrier is from single points on the deciding structures, at 520 eV with one mean-value k-point. Those runs were made earlier, and aren't among the times below.", "known_error": "It missed 5 measured barriers in oxides by 0.42 eV on average (at worst 1.16 too low).", "barrier_eV": 0.17}, {"method": "HSE06", "program": "dft", "how": "r²SCAN's value, plus the change from r²SCAN to HSE06 in self-consistent single points, in 72 sites at 520 eV with one mean-value k-point.", "known_error": "It missed 5 measured barriers in oxides by 0.44 eV on average (at worst 1.17 too low).", "barrier_eV": 0.19}, {"method": "RPA+ on r²SCAN's orbitals", "program": "dft", "how": "r²SCAN's value, plus the change from r²SCAN to exact exchange with random-phase correlation and a local short-range correction, evaluated once on r²SCAN's orbitals. That is for the whole cell of 72 sites at 500 eV, without the cores' correlation, at the one k-point (½, ½, 0).", "known_error": "It missed 5 measured barriers in oxides by 0.47 eV on average (at worst 1.16 too low). Another k-point moved its change by up to 0.24 eV in a test with a small gap, and by 0.03 or less in four others.", "barrier_eV": 0.15, "each_run_with_its_scf": ["6.4 minutes on 32 vCPUs, with 15 GiB", "6.2 minutes on 32 vCPUs, with 14 GiB"]}, {"method": "RPA+ on HSE06's orbitals", "program": "dft", "how": "HSE06's value, plus the change from HSE06 to exact exchange with random-phase correlation and a local short-range correction, evaluated once on HSE06's orbitals. That is for the whole cell of 72 sites at 500 eV, without the cores' correlation, at the one k-point (½, ½, 0).", "known_error": "It missed 5 measured barriers in oxides by 0.47 eV on average (at worst 1.16 too low). Other k-points moved its change by up to 0.05 eV in five hops in Si and Ge.", "barrier_eV": 0.15, "each_run_with_its_scf": ["8.7 minutes on 32 vCPUs, with 18 GiB", "7.8 minutes on 32 vCPUs, with 18 GiB"]}, {"method": "CCSD(T) embedded in RPA+", "program": "dft", "how": "The value in RPA+ on HSE06's orbitals, plus the change when coupled cluster with singles, doubles and perturbative triples replaces it for 60 electrons on and around 1 Ge and 6 O, in the same cell and at the same k-point. It keeps about 8 to 11 virtual natural orbitals for each occupied one, with an MP2 correction for more. The rest of the crystal stays in RPA+.", "known_error": "It missed 5 measured barriers in oxides by 0.46 eV on average (at worst 1.13 too low). A larger region or more virtual orbitals moved it by up to 0.03 eV in five simple closed-shell hops.", "barrier_eV": 0.15, "each_run_with_its_scf_and_rpa": ["26.8 minutes on 32 vCPUs, with 40 GiB", "26.6 minutes on 32 vCPUs, with 41 GiB"]}], "warnings_in_those_runs": {"correlation_precision": "With these settings, the correlated method runs partly below double precision."}, "structures": {"about": "r²SCAN's places in the smaller cell, in Å, of the atoms near the change, at the minimum and then at the saddle, where like atoms are paired by nearness. The saddle needn't lie beside the minimum, so the arrows needn't show a single hop, and an atom's periodic image may be nearer to the guest than the place that is shown. A star marks CCSD(T)'s region.", "unit_cell_ang": [[4.921, 0.0, 0.0], [-2.46, 4.262, 0.0], [0.0, 0.0, 5.416]], "supercell_ang": [[9.842, 0.0, 0.0], [-4.921, 8.523, 0.0], [0.0, 0.0, 10.833]], "atoms": ["Ge* 0.00 0.00 0.00 → 0.19 0.11 0.89", "O* 1.47 1.05 1.39 → 1.79 1.16 1.54", "O* 1.91 -1.09 0.13 → 1.81 -0.93 0.24", "O* -1.91 1.11 -0.14 → -1.95 0.83 -0.23", "O* 0.18 1.79 -1.39 → 0.24 1.66 -1.37", "O* -1.68 -0.38 1.94 → -1.97 -0.57 2.02", "O* 0.51 -1.64 -1.94 → 0.38 -1.51 -1.85", "O 0.33 -1.40 3.29 → 0.23 -1.40 3.16", "Si 2.74 0.08 0.95 → 2.94 0.12 0.89", "Si -1.31 2.41 -0.95 → -1.26 2.14 -0.92", "Si 1.65 -2.31 -0.97 → 1.51 -2.16 -0.91", "Si -2.83 0.27 0.97 → -2.93 0.13 0.89", "Si -1.11 -1.76 2.65 → -1.27 -1.89 2.69", "Si 1.35 2.24 2.59 → 1.50 2.40 2.69", "O 0.30 1.73 3.69 → 0.37 1.76 3.63", "O -1.96 -2.14 -1.41 → -2.09 -2.23 -1.46", "O -0.89 -2.78 1.41 → -1.07 -2.95 1.50"]}, "run_times": ["r²SCAN single point, in the DFT code, 2 runs (73 atoms): 5 to 9 s each on 16 vCPUs (AMD EPYC).", "HSE06 single point, in the DFT code, 2 runs (73 atoms): 16 to 23 s each on 16 vCPUs (AMD EPYC).", "RPA+ single point on r²SCAN's orbitals, in the DFT code, 2 runs (73 atoms): 376 to 384 s each on 32 vCPUs (AMD EPYC).", "RPA+ single point on HSE06's orbitals, in the DFT code, 2 runs (73 atoms): 466 to 526 s each on 32 vCPUs (AMD EPYC).", "CCSD(T) within RPA+ single point on HSE06's orbitals, in the DFT code, 2 runs (73 atoms): 1,600 to 1,607 s each on 32 vCPUs (AMD EPYC)."]}